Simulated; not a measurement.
{"property": "adsorption energy", "adsorbate": "CF2", "adsorbate_name": "difluorocarbene", "adsorbate_formula": "CF2", "surface": "bare WC(0001), ending in W", "series": ["Adsorption of CF2 on the bare close-packed faces of TiN, TaN and WC, changing the compound"], "definition": "The energy of the slab with one adsorbate, less those of the relaxed clean slab and the free adsorbate, so that a negative one means binding. It has no zero-point, thermal or spin–orbit term.", "method": "Plane-wave PAW DFT, with a dipole correction and Gaussian smearing of 0.2 eV, extrapolated to none. r²SCAN+rVV10 relaxed the slabs at a cutoff of 570 eV with a shifted 2×2 mesh, and their energies are single points with a Γ-centred 3×3 mesh. rev-vdW-DF2 and vdW-DF2 each relaxed the lowest structure and its references again, with no search of its own (so a looser form may be lower in it) and with the slab scaled to its own lattice, at 510 eV (570 for vdW-DF2). The free adsorbate is in a box, at Γ with 0.01 eV of smearing. The DFT code's cutoffs are the middle of a smooth edge, and its single points have its search for lower electronic states. The slab's runs have no spin.", "slab": "The slab was cut from the bulk crystal, with 7 atomic layers, and W outermost on both sides. The lowest 3 are held at the bulk's places. Its cell has 48 W and 36 C, and one adsorbate on one side, which is 1.14 per nm².", "search": "The learned potential PET-MAD with D3 and another learned potential proposed poses from 208 starts and 24 further moves. DFT took a few steps in 16 trials, and went on to relax 6. The search was for the whole molecule, and didn't look for its reactions, whose products may lie much lower. Starts were put in contact, so a barrier may lie between the gas and a structure here.", "known_errors": "Against 5 measured energies of small molecules on RuO₂, IrO₂ and TiN, r²SCAN+rVV10 failed our check. It missed them by 0.47 eV on average (41% of their mean), mostly binding too strongly. The other methods' errors in the energies were 31% in rev-vdW-DF2, 17% in vdW-DF2 and 36% in RPBE. None of those adsorbates had F. Against the RPA on its own structures, on Cu, Ru, Mo and TiN, r²SCAN+rVV10 bound molecules more strongly by 0.42 eV on average (44%, in 38 cases), and atoms and radicals by 0.45 eV (12%, in 17). rev-vdW-DF2 did so by 21% and 13%. In 70 random cases, two searches that were at least as thorough as this one differed by over 0.05 eV in five (by up to 1.2 eV, or about 50%), and in a sixth only one of them found a minimum with the molecule whole. So a lower structure is missed in a few per cent or more. In 25 cases, 1.3 to 2 times the area moved the energy by 0.02 eV on average (1%), and 0.19 at most. On ten metallic faces two more held layers moved CO's and O's energies by 0.06 eV on average (2%), and by 0.13 at most.", "adsorption_energy_eV": {"r²SCAN+rVV10": -2.91, "rev-vdW-DF2": -2.74, "vdW-DF2": -2.2}, "agreement": "The 3 functionals agree on the sign. They span 0.71 eV, or 24% of r²SCAN+rVV10's value.", "lower_product_from_another_start": {"about": "So in r²SCAN+rVV10 the whole adsorbate is at best metastable. The barrier to this wasn't calculated and may be high, and other products may lie lower.", "binding": "It is split into CF (bonded to the surface's W) and F (bonded to the surface's W). Within the adsorbate 1 C–F bond opened.", "energy_from_the_same_zero_eV": {"r²SCAN+rVV10": -5.38, "rev-vdW-DF2": -5.06, "vdW-DF2": -4.69}}, "in_r²SCAN+rVV10": {"geometry": {"about": "A bond here is a distance within 0.4 Å of the sum of two covalent radii, or 0.3 Å with H.", "binding": "Its C is bonded to 3 W of the surface; 2 of its F are each bonded to 1 W of the surface.", "bonds_to_the_surface": {"adsorbate C (which had bonds to 2 F) to surface W (which had 3 C among its neighbours)": {"ang": [2.1, 2.33, 2.33], "bond_index_ICOBI": [0.74, 0.38, 0.38]}, "adsorbate F (which had bonds to 1 C) to surface W (which had 3 C among its neighbours)": {"ang": [2.34, 2.34], "bond_index_ICOBI": [0.16, 0.16]}}, "height_of_its_lowest_C_over_the_outermost_W_ang": 1.5, "its_most_changed_bonds_free_and_adsorbed_ang": {"C–F": [[1.305, 1.435], [1.305, 1.434]]}, "angles_free_and_adsorbed_deg": {"at its bonded C": [[104.5], [100.0]]}, "largest_move_in_the_slab_but_for_H_ang": {"W": 0.08}, "shortest_distance_to_its_periodic_images_ang": 8.24}, "parts_of_the_energy_eV": {"straining_the_slab": 0.12, "straining_the_adsorbate": 0.57, "joining_the_two_in_those_shapes": -3.6}, "rVV10's_term_within_the_whole_eV": -0.27, "bader_charges_e": {"net_on_the_adsorbate's_atoms": -1.04, "at_its_closest_bonds_before_and_after": {"adsorbate C (which had bonds to 2 F)": [1.37, 0.24], "adsorbate F (which had bonds to 1 C)": [-0.69, -0.64], "surface W (which had 3 C among its neighbours)": [0.72, 0.96]}}, "dipole_of_the_free_adsorbate_debye": 0.68, "work_function_clean_and_covered_eV": [5.17, 5.25], "d_band_centre_of_the_clean_site_from_the_fermi_level_eV": {"W": 0.42}, "vibrations": {"about": "Harmonic and unscaled. The slab is fixed. Modes against the surface are rough, and those under 100 cm⁻¹ aren't listed.", "free_per_cm": [1214, 1086, 669], "adsorbed_per_cm": [839, 734, 529, 423, 305, 255, 144, 118], "change_of_zero_point_energy_on_adsorption_eV": 0.03}, "other_relaxed_structures": [{"binding": "Its C is bonded to 3 W of the surface; 2 of its F are each bonded to 1 W of the surface.", "closest_bonds": ["adsorbate C (which had bonds to 2 F) to surface W (which had 3 C among its neighbours), 2.07 Å", "adsorbate C (which had bonds to 2 F) to surface W (which had 3 C among its neighbours), 2.43 Å"], "energy_from_the_same_zero_eV": -2.67}], "structure": {"about": "In Å, from the slab's nearest atom, with z along the outward normal.", "cell_ang": [[10.071, 0.0, 0.0], [-5.035, 8.721, 0.0], [0.0, 0.0, 25.0]], "adsorbate": ["C -0.76 -1.32 1.45", "F -1.96 -1.20 2.22", "F -0.06 -2.30 2.22"], "nearest_atoms_of_the_slab": ["W 0.00 0.00 0.00", "W -2.55 -1.52 -0.02", "W -0.04 -2.97 -0.02", "C -0.87 -1.50 -1.40", "W -2.56 1.43 -0.07", "W 2.52 -1.50 -0.07", "W -2.55 -4.42 -0.06", "C -0.88 1.41 -1.42", "C 1.66 -0.05 -1.42", "W -5.06 -0.04 -0.07"]}}, "as_the_other_functionals_relaxed_it": {"rev-vdW-DF2": {"lattice_longer_by_percent": 0.3, "bond_from_its_C_to_W_ang": 2.1}, "vdW-DF2": {"lattice_longer_by_percent": 2.4, "bond_from_its_C_to_W_ang": 2.13}}, "orbital_levels_from_the_vacuum_eV": {"about": "An empty level within 1.2 eV of the vacuum is left out.", "r²SCAN+rVV10": {"free_adsorbate": {"highest_filled": -7.59, "lowest_empty": -3.33}}}, "runs_below": "They are those on the slab with its adsorbate, and any that ran out of memory. The references' had like inputs, and are left out with their warnings. The first steps were stopped after six on purpose, which the DFT code can call a failure.", "run_times": ["relaxations with a learned potential, and not DFT (87 atoms): 19 s on one shared H100.", "search for poses with the learned potential PET-MAD-S 1.6.0 and D3 (87 atoms): 812 s on 16 vCPUs (AMD EPYC).", "r²SCAN+rVV10 first steps from several poses in the DFT code, 5 runs (87 atoms): 238 to 884 s each on 8 vCPUs (AMD EPYC, Intel Xeon).", "r²SCAN+rVV10 relaxation, 4 runs (87 atoms): 115 to 413 s each on 8 vCPUs (AMD EPYC, Intel Xeon).", "r²SCAN+rVV10 forces at displaced structures, for vibrations, in the DFT code (87 atoms): 2,096 s on 8 vCPUs (Intel Xeon).", "r²SCAN+rVV10 single point, 3 runs (87 atoms): 289 to 867 s each on 8 vCPUs (Intel Xeon).", "rev-vdW-DF2 relaxation, 2 runs (87 atoms): 94 to 113 s each on 8 vCPUs (Intel Xeon).", "rev-vdW-DF2 single point, 2 runs (87 atoms): 83 to 145 s each on 8 vCPUs (Intel Xeon).", "vdW-DF2 relaxation, 2 runs (87 atoms): 274 to 356 s each on 8 vCPUs (Intel Xeon).", "vdW-DF2 single point, 2 runs (87 atoms): 111 to 141 s each on 8 vCPUs (Intel Xeon)."]}